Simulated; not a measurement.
{"formula": "Rb3PbZn2F9", "space_group": "P-3m1", "property": "band gap", "method": {"name": "HSE06, without phonons or spin–orbit coupling, but for the values that name the coupling", "program": "dft", "known_error": "In our tests on ten halides of Tl or Pb, HSE06 without spin–orbit coupling missed the measured gap by 0.3 eV on average, either way."}, "notes": ["The change that spin–orbit coupling makes to the gap is from HSE06 made self-consistent with it.", "In our tests on five halides of Tl or Pb, HSE06's gap with the coupling was 0.4 to 1.0 eV narrower than the measured one."], "values": {"band_gap_eV": 5.51, "gap_type": "indirect", "valence_top_at": "H", "conduction_bottom_at": "A", "least_direct_gap_eV": 6.11, "least_direct_gap_at": "M", "band_gap_with_spin_orbit_eV": 5.1, "least_direct_gap_with_spin_orbit_eV": 5.59}, "structure": {"cell": {"a": 6.051, "c": 7.641}, "sites": [["Rb", "1a", 0, 0, 0], ["Rb", "2d", "1/3", "2/3", 0.3127], ["Pb", "1b", 0, 0, 0.5], ["Zn", "2d", "1/3", "2/3", 0.852], ["F", "3e", 0.5, 0, 0], ["F", "6i", 0.1786, 0.8214, 0.6957]], "relaxed_in": "r²SCAN", "starting_structure": "a calculated one from the Alexandria database"}, "ground_state": {"method": "r²SCAN", "program": "dft", "energy_above_hull_meV_per_atom": 22, "band_gap_eV": 4.42, "band_gap_with_spin_orbit_eV": 4.06, "magnetic_order": "none"}, "run_times": {"this_property": ["HSE06 single point with band energies, 2 runs (15 atoms, 18 k-points): 9 s (bands at 2 k-points) and 15 s (bands at 1 k-point) on 16 vCPUs.", "HSE06+SOC single point with band energies (15 atoms, 18 k-points, bands at 1 k-point): 71 s on 16 vCPUs (Intel Xeon).", "Together these used 25 vCPU-minutes."]}}